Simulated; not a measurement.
{"formula": "Na3NpO4(OH)2", "space_group": "Fdd2", "property": "electronic permittivity and Born charges", "method": {"name": "HSE06 perturbation theory, with the ions held, on the structure from r²SCAN", "program": "dft", "known_error": "In our tests of HSE06 on 19 crystals without moments, the electronic permittivity was typically 2% from the measured one, and at worst 35% too low, but no tested crystal was molecular or hydrogen-bonded or had Pa or a heavier actinide."}, "notes": ["The indices and the reflectance, at normal incidence, hold well below the gap and above the vibrations, and the polarisability is by Clausius and Mossotti's relation. A single permittivity is a mean over directions, and the single index and the reflectance follow from the mean electronic permittivity. The principal indices are listed lowest first, and the birefringence is their spread.", "Tensors have x along a and y in the plane of a and b, and a Born tensor is that of the atom at its site's listed position, with a row for each direction of the field. An element's sites are numbered in the structure's order.", "The structure's stability wasn't tested in HSE06.", "The values leave out spin–orbit coupling.", "The remaining notes are on the crystal's structure and ground state.", "Where empty 5f levels set the gap, that in r²SCAN can be far narrower than a hybrid functional's, and we haven't tested it against measurement.", "With spin–orbit coupling a gap in r²SCAN is usually too narrow, so it needn't be nearer the real one than the gap without."], "values": {"electronic_permittivity": 2.72, "refractive_index": 1.65, "principal_refractive_indices": [1.612, 1.666, 1.667], "birefringence": 0.055, "reflectance_below_the_gap": 0.06, "electronic_polarisability_Å3_per_formula_unit": 13.2, "electronic_permittivity_tensor": [[2.6, 0, 0], [0, 2.78, 0], [0, 0, 2.78]], "born_charges_e": [{"site": "Na1", "mean": 1.06, "tensor": [[1.18, -0.04, 0], [0.07, 0.74, 0], [0, 0, 1.26]]}, {"site": "Na2", "mean": 1.17, "tensor": [[1.19, -0.07, -0.09], [0.01, 1.23, -0.01], [0.11, 0.09, 1.1]]}, {"site": "Np", "mean": 4.66, "tensor": [[4.06, 0.57, 0], [0.79, 4.65, 0], [0, 0, 5.26]]}, {"site": "O1", "mean": -1.42, "tensor": [[-1.67, -0.7, 0.1], [-0.62, -1.59, 0.03], [0.05, 0.14, -0.99]]}, {"site": "O2", "mean": -1.51, "tensor": [[-1.22, 0.45, -0.68], [0.51, -1.47, 0.89], [-0.7, 0.89, -1.83]]}, {"site": "O3", "mean": -1.56, "tensor": [[-1.11, 0.45, 0.67], [0.52, -1.61, -1.02], [0.74, -0.98, -1.97]]}, {"site": "H", "mean": 0.45, "tensor": [[0.19, 0.09, -0.06], [-0.11, 0.74, -0.13], [0.1, -0.23, 0.43]]}]}, "structure": {"cell": {"a": 5.927, "b": 20.072, "c": 10.211}, "sites": [["Na", "8a", 0, 0, 0], ["Na", "16b", 0.0042, 0.0911, 0.3422], ["Np", "8a", 0, 0, 0.6656], ["O", "16b", 0.0579, 0.3205, 0.402], ["O", "16b", 0.1054, 0.3027, 0.7851], ["O", "16b", 0.1094, 0.3022, 0.0482], ["H", "16b", 0.0065, 0.3624, 0.3651]], "relaxed_in": "r²SCAN", "starting_structure": "a measured one from the Crystallography Open Database"}, "ground_state": {"method": "r²SCAN", "program": "dft", "energy_above_hull_meV_per_atom": 5, "magnetic_order": "none"}, "run_times": {"this_property": ["HSE06 single point (24 atoms, 15 k-points): 75 s on 16 vCPUs (Intel Xeon).", "HSE06 DFPT permittivity and Born charges with their ground state (24 atoms, 15 k-points): 11 min on 16 vCPUs (Intel Xeon).", "Together these used 3.2 vCPU-hours."]}}